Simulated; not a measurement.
{"material": "amorphous Sn₀.₈Ga₀.₂O₁.₉ on Si", "family": "amorphous insulators on silicon, germanium and other cubic channels", "design": {"channel": "Si", "host": "Sn", "guest": "Ga", "share": 0.2, "nitrogen": 0}, "what": "one periodic stack of amorphous Sn₀.₈Ga₀.₂O₁.₉ and Si(001), with two interfaces", "formula": "Ga8Sn32O92Si88", "method": "A stack is periodic, with two abrupt interfaces on Si(001), and has no native oxide, interlayer, hydrogen or fixed charge. The insulator has just enough extra anions to take the electrons of the faces' cut bonds. The insulator was melted and quenched between the faces by the learned potential PET-MAD, with every mass set to 25 u, under restraints that keep the channel whole, its back bonds free of anions, the anions apart and the film unpolarised. Then r²SCAN relaxed it for up to about eight steps at one k-point, with the channel's inner planes held, and lined up the two sides by the potentials at their atoms. The insulator's edges are medians over 6 cells of the glass alone, which PET-MAD quenched and r²SCAN relaxed. They are from PBE0 with 1/ε∞ of exact exchange, in one snapshot of PET-MAD's zero-point and 300 K vibrations. The channel's edges are HSE06's at r²SCAN's lattice, with the valence edge raised as spin–orbit coupling raises r²SCAN's. The code is our DFT code, but for the channel's lattice and spin–orbit shift and the glass's ε∞, which are VASP's.", "check_against_measurements": {"summary": "This method failed its check, against internal photoemission from one group on 12 channels and photoemission from seven groups on silicon. Between channels, a change in the insulator's conduction edge over the channel's valence edge was 0.68 eV off (root mean square), where 0.5 was allowed and predicting no change gives 0.70. A change of insulator was 0.69 eV off for electrons, against 0.64, and 0.87 for holes, against 0.92. Without silica, both were about twice as far off as predicting no change. Against internal photoemission, the conduction edges of insulators other than silica lay 0.5 eV too low on silicon, on average, and 0.5 eV too high on germanium. Barriers for holes were 0.7 eV too high on average, and Al₂O₃'s and HfO₂'s on silicon 0.9 to 2.3 eV too high. Nine of the alloy channels weren't compared, SiGe among them. The channel's gap, which the barrier for electrons subtracts, is unchecked, as are the density, the permittivity and the bonds.", "properties": {}}, "caveats": ["The potential feels no long-range field, and it sets where the ions near the interface end up, and so the interface's dipole. Melting eight pairs again in r²SCAN moved their mean barriers by up to 0.7 eV, and the standard errors leave that out.", "A stack has a gap if r²SCAN gives it over 0.3 eV at its one k-point. The others are averaged in, and the mean is unsound if they are the majority.", "By our own rule, a cell is partly crystallised if its cations' strongest Bragg peak is over half a perfect crystal's. Glassy ones have 0.15 to 0.4 of it, and some lie between.", "The hybrid's gaps of these glasses can miss those of real films by about 2 eV either way. Silica's is 9.9 eV against a measured 8.9 (Afanas'ev and Stesmans, 2000)."], "this_stack": {"electron_barrier_ev": null, "hole_barrier_ev": null, "r2scan_gap_at_one_k_point_ev": 0.062}, "mean_of_all_stacks": {"electron_barrier_ev": null, "hole_barrier_ev": null, "percent_with_a_gap": 10.0}, "partly_crystallised": false, "strongest_bragg_peak_of_the_cations": 0.194, "mean_atom_of_the_channel_faces": {"bonds_to_insulator_anions": 2.062, "bonds_to_insulator_cations": 0.0, "bonds_along_the_face": 0.0, "share_with_under_four_bonds": 0.0}, "largest_force_left_ev_angstrom": 0.122, "quench_ps": 14.4, "structure_from_learned_potential": {"lattice_angstrom": [[10.88, 0.0, 0.0], [0.0, 10.88, 0.0], [0.0, 0.0, 31.256]], "sites_fractional": [["Si", 0.9693, 0.9834, 0.4387], ["Si", 0.2721, 0.2634, 0.4336], ["Si", 0.9738, 0.4694, 0.4364], ["Si", 0.2824, 0.7671, 0.4372], ["Si", 0.4842, 0.9796, 0.4299], ["Si", 0.7632, 0.2585, 0.4437], ["Si", 0.4854, 0.4693, 0.4345], ["Si", 0.7699, 0.77, 0.4304], ["Si", 0.1214, 0.3691, 0.3926], ["Si", 0.373, 0.1214, 0.3886], ["Si", 0.1245, 0.874, 0.397], ["Si", 0.3801, 0.6209, 0.3925], ["Si", 0.6291, 0.3634, 0.3926], ["Si", 0.8687, 0.1245, 0.3934], ["Si", 0.6278, 0.8748, 0.3873], ["Si", 0.8789, 0.6204, 0.3912], ["Si", 0.9974, 0.2457, 0.3489], ["Si", 0.2432, 0.9963, 0.3487], ["Si", 0.0043, 0.7498, 0.3496], ["Si", 0.2472, 0.4995, 0.3495], ["Si", 0.501, 0.2476, 0.3476], ["Si", 0.7504, 0.0039, 0.3469], ["Si", 0.4999, 0.7464, 0.3474], ["Si", 0.7477, 0.4977, 0.349], ["Si", 0.125, 0.125, 0.3046], ["Si", 0.375, 0.375, 0.3046], ["Si", 0.125, 0.625, 0.3046], ["Si", 0.375, 0.875, 0.3046], ["Si", 0.625, 0.125, 0.3046], ["Si", 0.875, 0.375, 0.3046], ["Si", 0.625, 0.625, 0.3046], ["Si", 0.875, 0.875, 0.3046], ["Si", 0.0, 0.0, 0.2611], ["Si", 0.25, 0.25, 0.2611], ["Si", 0.0, 0.5, 0.2611], ["Si", 0.25, 0.75, 0.2611], ["Si", 0.5, 0.0, 0.2611], ["Si", 0.75, 0.25, 0.2611], ["Si", 0.5, 0.5, 0.2611], ["Si", 0.75, 0.75, 0.2611], ["Si", 0.125, 0.375, 0.2176], ["Si", 0.375, 0.125, 0.2176], ["Si", 0.125, 0.875, 0.2176], ["Si", 0.375, 0.625, 0.2176], ["Si", 0.625, 0.375, 0.2176], ["Si", 0.875, 0.125, 0.2176], ["Si", 0.625, 0.875, 0.2176], ["Si", 0.875, 0.625, 0.2176], ["Si", 0.0, 0.25, 0.174], ["Si", 0.25, 0.0, 0.174], ["Si", 0.0, 0.75, 0.174], ["Si", 0.25, 0.5, 0.174], ["Si", 0.5, 0.25, 0.174], ["Si", 0.75, 0.0, 0.174], ["Si", 0.5, 0.75, 0.174], ["Si", 0.75, 0.5, 0.174], ["Si", 0.125, 0.125, 0.1305], ["Si", 0.375, 0.375, 0.1305], ["Si", 0.125, 0.625, 0.1305], ["Si", 0.375, 0.875, 0.1305], ["Si", 0.625, 0.125, 0.1305], ["Si", 0.875, 0.375, 0.1305], ["Si", 0.625, 0.625, 0.1305], ["Si", 0.875, 0.875, 0.1305], ["Si", 0.0036, 0.9962, 0.0849], ["Si", 0.2462, 0.2572, 0.0839], ["Si", 0.9983, 0.5008, 0.0841], ["Si", 0.2519, 0.7514, 0.0867], ["Si", 0.4951, 0.999, 0.0864], ["Si", 0.7576, 0.2459, 0.0859], ["Si", 0.5044, 0.4929, 0.0871], ["Si", 0.7458, 0.7567, 0.0862], ["Si", 0.1153, 0.3742, 0.0354], ["Si", 0.3754, 0.1285, 0.0429], ["Si", 0.1425, 0.8828, 0.0403], ["Si", 0.3871, 0.6297, 0.0479], ["Si", 0.6371, 0.3753, 0.0429], ["Si", 0.8725, 0.1131, 0.0398], ["Si", 0.6112, 0.8713, 0.0405], ["Si", 0.8785, 0.6412, 0.0432], ["Si", 0.0059, 0.2146, 0.9901], ["Si", 0.242, 0.0351, 0.9914], ["Si", 0.0282, 0.7464, 0.999], ["Si", 0.176, 0.4996, 0.975], ["Si", 0.5287, 0.226, 0.003], ["Si", 0.7214, 0.0087, 0.9956], ["Si", 0.5087, 0.7192, 0.9952], ["Si", 0.7345, 0.5345, 0.0016], ["O", 0.8715, 0.8708, 0.4476], ["Ga", 0.2913, 0.6542, 0.6391], ["O", 0.8273, 0.6234, 0.5317], ["O", 0.4492, 0.7027, 0.8593], ["O", 0.5773, 0.9562, 0.8169], ["O", 0.453, 0.9927, 0.5499], ["O", 0.7763, 0.3851, 0.6715], ["Sn", 0.6846, 0.4033, 0.7285], ["O", 0.013, 0.3932, 0.5698], ["O", 0.9904, 0.2047, 0.7381], ["O", 0.3341, 0.7623, 0.5929], ["O", 0.2043, 0.143, 0.8703], ["O", 0.6619, 0.5798, 0.7092], ["O", 0.2107, 0.0059, 0.7142], ["O", 0.5409, 0.6986, 0.785], ["O", 0.5195, 0.3254, 0.7086], ["Sn", 0.5239, 0.3104, 0.9063], ["Sn", 0.4093, 0.3671, 0.7624], ["O", 0.9051, 0.6566, 0.6955], ["Ga", 0.7788, 0.5051, 0.9034], ["O", 0.1022, 0.6593, 0.5638], ["Sn", 0.2312, 0.7651, 0.5417], ["Sn", 0.5897, 0.148, 0.6405], ["O", 0.6674, 0.8484, 0.7145], ["O", 0.3382, 0.4766, 0.7146], ["O", 0.3219, 0.9361, 0.8541], ["O", 0.5484, 0.0513, 0.4673], ["Ga", 0.3022, 0.2414, 0.5312], ["O", 0.1188, 0.6375, 0.9811], ["Sn", 0.1643, 0.408, 0.7022], ["O", 0.1143, 0.5416, 0.7457], ["O", 0.4424, 0.7495, 0.9499], ["O", 0.5118, 0.7127, 0.5308], ["O", 0.8655, 0.8352, 0.6249], ["Sn", 0.5386, 0.5591, 0.8286], ["Sn", 0.2411, 0.8156, 0.7244], ["O", 0.171, 0.5205, 0.6457], ["O", 0.6965, 0.9261, 0.5476], ["Sn", 0.158, 0.2433, 0.8175], ["O", 0.2917, 0.3957, 0.5611], ["O", 0.6999, 0.3392, 0.9047], ["O", 0.8075, 0.4939, 0.9598], ["Sn", 0.7898, 0.9894, 0.5999], ["O", 0.9804, 0.2256, 0.8324], ["O", 0.9391, 0.0759, 0.5812], ["O", 0.6766, 0.1511, 0.5812], ["Sn", 0.8983, 0.8922, 0.9114], ["O", 0.4773, 0.161, 0.8779], ["O", 0.1464, 0.4211, 0.8367], ["Sn", 0.3678, 0.0786, 0.7359], ["O", 0.1555, 0.7677, 0.6669], ["O", 0.7692, 0.1153, 0.654], ["O", 0.0369, 0.8874, 0.8692], ["O", 0.8065, 0.6991, 0.7814], ["Sn", 0.2009, 0.5835, 0.8072], ["O", 0.4168, 0.5228, 0.6262], ["Ga", 0.4149, 0.3972, 0.6666], ["O", 0.25, 0.7048, 0.4825], ["O", 0.3719, 0.3728, 0.4419], ["Sn", 0.7423, 0.0054, 0.832], ["O", 0.0326, 0.3224, 0.6625], ["Sn", 0.651, 0.6055, 0.5166], ["Sn", 0.0275, 0.0157, 0.747], ["Sn", 0.0489, 0.5225, 0.8837], ["O", 0.6256, 0.1229, 0.9824], ["O", 0.7369, 0.2001, 0.8323], ["O", 0.96, 0.0018, 0.6882], ["Sn", 0.5932, 0.101, 0.5268], ["O", 0.3114, 0.0073, 0.9467], ["O", 0.4767, 0.0531, 0.6847], ["Sn", 0.366, 0.6257, 0.9106], ["O", 0.9957, 0.8328, 0.9591], ["O", 0.5446, 0.4967, 0.4799], ["O", 0.2183, 0.3044, 0.7581], ["O", 0.7878, 0.8405, 0.8607], ["Sn", 0.857, 0.2328, 0.7845], ["O", 0.7169, 0.2069, 0.4883], ["Sn", 0.7606, 0.5858, 0.6467], ["O", 0.7652, 0.9306, 0.9549], ["Sn", 0.1538, 0.3588, 0.608], ["O", 0.232, 0.2085, 0.4796], ["O", 0.4748, 0.4776, 0.8858], ["O", 0.1032, 0.4366, 0.9356], ["O", 0.367, 0.4987, 0.8057], ["O", 0.1785, 0.1855, 0.5674], ["O", 0.0522, 0.8266, 0.7412], ["Ga", 0.6676, 0.7135, 0.747], ["O", 0.4699, 0.2526, 0.5337], ["Ga", 0.1542, 0.981, 0.8491], ["O", 0.5003, 0.2976, 0.6252], ["O", 0.2696, 0.742, 0.7852], ["Ga", 0.349, 0.0677, 0.8942], ["O", 0.3791, 0.7512, 0.6846], ["O", 0.2076, 0.6271, 0.8743], ["O", 0.1246, 0.1247, 0.9806], ["Sn", 0.4368, 0.8396, 0.8137], ["O", 0.146, 0.058, 0.795], ["O", 0.6335, 0.4804, 0.5631], ["Sn", 0.0665, 0.0625, 0.5397], ["O", 0.9007, 0.4148, 0.8745], ["O", 0.9976, 0.0645, 0.4807], ["O", 0.4573, 0.2913, 0.9632], ["Ga", 0.8417, 0.6894, 0.841], ["Sn", 0.978, 0.8206, 0.6747], ["O", 0.8669, 0.3691, 0.4491], ["O", 0.2683, 0.3007, 0.6585], ["Sn", 0.8574, 0.2392, 0.8876], ["Sn", 0.5339, 0.8434, 0.5731], ["O", 0.4157, 0.1902, 0.7815], ["O", 0.9088, 0.6455, 0.895], ["O", 0.6851, 0.7015, 0.4634], ["O", 0.0087, 0.6204, 0.8172], ["O", 0.6205, 0.6224, 0.9845], ["Sn", 0.8815, 0.2304, 0.6837], ["O", 0.1702, 0.9251, 0.5252], ["O", 0.5776, 0.7394, 0.6251], ["O", 0.8388, 0.0573, 0.8862], ["O", 0.5822, 0.4241, 0.7847], ["O", 0.8664, 0.0333, 0.7841], ["Sn", 0.475, 0.4115, 0.5746], ["Sn", 0.534, 0.8534, 0.6738], ["O", 0.7046, 0.582, 0.8564], ["O", 0.6018, 0.966, 0.6262], ["O", 0.8523, 0.4283, 0.7624], ["O", 0.3828, 0.8764, 0.4437], ["O", 0.4006, 0.906, 0.7535], ["O", 0.9345, 0.2342, 0.9456], ["Sn", 0.9841, 0.5462, 0.5392], ["Sn", 0.9394, 0.5942, 0.7556], ["O", 0.3174, 0.5202, 0.9593], ["O", 0.7441, 0.2252, 0.734], ["O", 0.0376, 0.5216, 0.4788]]}, "structure_after_r2scan": {"lattice_angstrom": [[10.88, 0.0, 0.0], [0.0, 10.88, 0.0], [0.0, 0.0, 31.256]], "sites_fractional": [["Si", 0.969, 0.9811, 0.4391], ["Si", 0.2697, 0.2638, 0.4364], ["Si", 0.9763, 0.4708, 0.4373], ["Si", 0.28, 0.7689, 0.4388], ["Si", 0.4834, 0.9798, 0.4332], ["Si", 0.7652, 0.2632, 0.4426], ["Si", 0.4808, 0.471, 0.4385], ["Si", 0.7704, 0.7715, 0.4304], ["Si", 0.1223, 0.3691, 0.3933], ["Si", 0.3731, 0.1226, 0.3911], ["Si", 0.124, 0.8742, 0.3969], ["Si", 0.3784, 0.6212, 0.3941], ["Si", 0.6263, 0.3691, 0.3942], ["Si", 0.8692, 0.1249, 0.3937], ["Si", 0.6264, 0.8781, 0.3884], ["Si", 0.8805, 0.6213, 0.3919], ["Si", 0.998, 0.246, 0.3494], ["Si", 0.2449, 0.9977, 0.3497], ["Si", 0.0042, 0.7498, 0.3498], ["Si", 0.2481, 0.4994, 0.3502], ["Si", 0.5009, 0.2486, 0.3491], ["Si", 0.75, 0.0041, 0.3475], ["Si", 0.4998, 0.7467, 0.3487], ["Si", 0.7483, 0.4989, 0.3499], ["Si", 0.125, 0.125, 0.3046], ["Si", 0.375, 0.375, 0.3046], ["Si", 0.125, 0.625, 0.3046], ["Si", 0.375, 0.875, 0.3046], ["Si", 0.625, 0.125, 0.3046], ["Si", 0.875, 0.375, 0.3046], ["Si", 0.625, 0.625, 0.3046], ["Si", 0.875, 0.875, 0.3046], ["Si", 0.0, 0.0, 0.2611], ["Si", 0.25, 0.25, 0.2611], ["Si", 0.0, 0.5, 0.2611], ["Si", 0.25, 0.75, 0.2611], ["Si", 0.5, 0.0, 0.2611], ["Si", 0.75, 0.25, 0.2611], ["Si", 0.5, 0.5, 0.2611], ["Si", 0.75, 0.75, 0.2611], ["Si", 0.125, 0.375, 0.2176], ["Si", 0.375, 0.125, 0.2176], ["Si", 0.125, 0.875, 0.2176], ["Si", 0.375, 0.625, 0.2176], ["Si", 0.625, 0.375, 0.2176], ["Si", 0.875, 0.125, 0.2176], ["Si", 0.625, 0.875, 0.2176], ["Si", 0.875, 0.625, 0.2176], ["Si", 0.0, 0.25, 0.174], ["Si", 0.25, 0.0, 0.174], ["Si", 0.0, 0.75, 0.174], ["Si", 0.25, 0.5, 0.174], ["Si", 0.5, 0.25, 0.174], ["Si", 0.75, 0.0, 0.174], ["Si", 0.5, 0.75, 0.174], ["Si", 0.75, 0.5, 0.174], ["Si", 0.125, 0.125, 0.1305], ["Si", 0.375, 0.375, 0.1305], ["Si", 0.125, 0.625, 0.1305], ["Si", 0.375, 0.875, 0.1305], ["Si", 0.625, 0.125, 0.1305], ["Si", 0.875, 0.375, 0.1305], ["Si", 0.625, 0.625, 0.1305], ["Si", 0.875, 0.875, 0.1305], ["Si", 0.0032, 0.9976, 0.0854], ["Si", 0.2454, 0.2579, 0.0849], ["Si", 0.9982, 0.5009, 0.0856], ["Si", 0.2501, 0.7507, 0.0862], ["Si", 0.4946, 0.0006, 0.087], ["Si", 0.7572, 0.2464, 0.0865], ["Si", 0.5026, 0.4922, 0.0868], ["Si", 0.7442, 0.7586, 0.0877], ["Si", 0.1149, 0.3764, 0.0372], ["Si", 0.3757, 0.1318, 0.0443], ["Si", 0.1429, 0.8858, 0.0413], ["Si", 0.3895, 0.6325, 0.0464], ["Si", 0.639, 0.3781, 0.0438], ["Si", 0.874, 0.1164, 0.0403], ["Si", 0.6164, 0.8785, 0.0421], ["Si", 0.8775, 0.6419, 0.0468], ["Si", 0.0098, 0.2195, 0.9934], ["Si", 0.2439, 0.0374, 0.9945], ["Si", 0.0209, 0.7492, 0.0038], ["Si", 0.1786, 0.5079, 0.9801], ["Si", 0.5276, 0.2328, 0.0053], ["Si", 0.7217, 0.0158, 0.9973], ["Si", 0.5197, 0.7286, 0.998], ["Si", 0.7388, 0.5366, 0.0045], ["O", 0.8698, 0.8711, 0.4501], ["Ga", 0.3075, 0.6634, 0.641], ["O", 0.8305, 0.6284, 0.5272], ["O", 0.455, 0.7117, 0.8631], ["O", 0.5833, 0.963, 0.824], ["O", 0.4728, 0.0197, 0.5632], ["O", 0.7938, 0.4037, 0.6762], ["Sn", 0.6954, 0.4149, 0.7324], ["O", 0.0211, 0.4142, 0.5743], ["O", 0.0002, 0.211, 0.7402], ["O", 0.3356, 0.7639, 0.5933], ["O", 0.2117, 0.1506, 0.8744], ["O", 0.6703, 0.5893, 0.7115], ["O", 0.2164, 0.0132, 0.7182], ["O", 0.5488, 0.7085, 0.789], ["O", 0.5327, 0.3365, 0.7119], ["Sn", 0.5299, 0.3162, 0.9088], ["Sn", 0.4188, 0.3751, 0.765], ["O", 0.913, 0.667, 0.6968], ["Ga", 0.7855, 0.5116, 0.9064], ["O", 0.0868, 0.6864, 0.5636], ["Sn", 0.2296, 0.776, 0.5435], ["Sn", 0.6032, 0.1528, 0.6369], ["O", 0.6701, 0.8591, 0.7184], ["O", 0.3517, 0.4863, 0.7173], ["O", 0.3268, 0.9419, 0.8574], ["O", 0.5388, 0.0454, 0.4737], ["Ga", 0.3115, 0.2614, 0.5324], ["O", 0.106, 0.6385, 0.9848], ["Sn", 0.1781, 0.4201, 0.7043], ["O", 0.125, 0.5535, 0.7485], ["O", 0.4527, 0.7609, 0.9531], ["O", 0.5227, 0.7315, 0.532], ["O", 0.8804, 0.8471, 0.6248], ["Sn", 0.5436, 0.5689, 0.8324], ["Sn", 0.25, 0.8242, 0.727], ["O", 0.1855, 0.533, 0.6479], ["O", 0.7095, 0.9384, 0.5479], ["Sn", 0.1701, 0.2517, 0.8206], ["O", 0.303, 0.4138, 0.5629], ["O", 0.7066, 0.3442, 0.9079], ["O", 0.8144, 0.4997, 0.9627], ["Sn", 0.8106, 0.002, 0.5988], ["O", 0.99, 0.2376, 0.8352], ["O", 0.9634, 0.0799, 0.5803], ["O", 0.6956, 0.1652, 0.58], ["Sn", 0.8998, 0.8997, 0.9147], ["O", 0.4863, 0.1625, 0.8832], ["O", 0.1518, 0.4322, 0.8396], ["Sn", 0.3779, 0.0905, 0.7349], ["O", 0.1651, 0.7778, 0.6696], ["O", 0.7866, 0.1376, 0.6524], ["O", 0.0552, 0.8985, 0.8818], ["O", 0.811, 0.7052, 0.7837], ["Sn", 0.2093, 0.5927, 0.8101], ["O", 0.4318, 0.5319, 0.6292], ["Ga", 0.43, 0.4055, 0.6689], ["O", 0.2443, 0.7108, 0.4847], ["O", 0.3703, 0.3713, 0.447], ["Sn", 0.7496, 0.0144, 0.834], ["O", 0.0464, 0.3334, 0.6649], ["Sn", 0.6523, 0.6146, 0.516], ["Sn", 0.0349, 0.021, 0.7493], ["Sn", 0.0579, 0.5314, 0.887], ["O", 0.6247, 0.1298, 0.9857], ["O", 0.7467, 0.2097, 0.8342], ["O", 0.9648, 0.0063, 0.6913], ["Sn", 0.603, 0.1137, 0.5278], ["O", 0.3141, 0.0101, 0.95], ["O", 0.4847, 0.0584, 0.6824], ["Sn", 0.3724, 0.6356, 0.9154], ["O", 0.9767, 0.839, 0.9666], ["O", 0.5337, 0.5025, 0.4849], ["O", 0.2261, 0.3164, 0.7604], ["O", 0.8018, 0.8487, 0.8618], ["Sn", 0.8689, 0.242, 0.7867], ["O", 0.7187, 0.21, 0.4872], ["Sn", 0.7746, 0.59, 0.6499], ["O", 0.758, 0.9418, 0.9547], ["Sn", 0.1655, 0.3721, 0.6098], ["O", 0.2293, 0.2124, 0.4839], ["O", 0.4799, 0.4868, 0.8914], ["O", 0.1271, 0.4438, 0.937], ["O", 0.3744, 0.5042, 0.8097], ["O", 0.1889, 0.2051, 0.5694], ["O", 0.0593, 0.831, 0.7447], ["Ga", 0.6716, 0.7219, 0.7494], ["O", 0.4791, 0.265, 0.5363], ["Ga", 0.1589, 0.9898, 0.853], ["O", 0.5186, 0.3091, 0.627], ["O", 0.2788, 0.7515, 0.7884], ["Ga", 0.3545, 0.0718, 0.8975], ["O", 0.3889, 0.761, 0.6875], ["O", 0.2162, 0.6362, 0.8786], ["O", 0.1271, 0.1277, 0.9846], ["Sn", 0.442, 0.8492, 0.8164], ["O", 0.1458, 0.0639, 0.7995], ["O", 0.6426, 0.4979, 0.5653], ["Sn", 0.0878, 0.0809, 0.5368], ["O", 0.9103, 0.4223, 0.8796], ["O", 0.0048, 0.0605, 0.4809], ["O", 0.4582, 0.3016, 0.9656], ["Ga", 0.8486, 0.6946, 0.8432], ["Sn", 0.9887, 0.8293, 0.675], ["O", 0.8684, 0.3722, 0.4504], ["O", 0.2818, 0.3122, 0.6603], ["Sn", 0.8654, 0.2467, 0.8897], ["Sn", 0.5504, 0.8587, 0.5746], ["O", 0.4226, 0.1976, 0.7833], ["O", 0.9159, 0.6523, 0.8981], ["O", 0.6785, 0.7005, 0.4609], ["O", 0.0153, 0.6336, 0.82], ["O", 0.626, 0.6261, 0.9878], ["Sn", 0.8942, 0.2447, 0.6857], ["O", 0.203, 0.9477, 0.5308], ["O", 0.573, 0.7535, 0.6267], ["O", 0.8465, 0.0651, 0.8884], ["O", 0.591, 0.4347, 0.7883], ["O", 0.8745, 0.0418, 0.7869], ["Sn", 0.4864, 0.4242, 0.5764], ["Sn", 0.5431, 0.8679, 0.6753], ["O", 0.7107, 0.5897, 0.86], ["O", 0.6376, 0.9724, 0.6301], ["O", 0.8627, 0.4411, 0.7663], ["O", 0.3822, 0.8758, 0.4461], ["O", 0.4085, 0.9198, 0.7565], ["O", 0.94, 0.2406, 0.9485], ["Sn", 0.9878, 0.5567, 0.5385], ["Sn", 0.9502, 0.6092, 0.7575], ["O", 0.3227, 0.5479, 0.9718], ["O", 0.7566, 0.2375, 0.7361], ["O", 0.0451, 0.517, 0.4799]]}, "definitions": "The barrier for holes is the channel's valence edge less the insulator's, and that for electrons is the insulator's conduction edge less the channel's. By our own rule, the glass's valence edge passes over one filled level for every 20 anions, which in oxides usually puts it 0.2 to 0.7 eV under the highest, and with nitrogen can put it further. Its conduction edge passes over up to as many empty levels that are spread over fewer than ten atoms.", "notes_on_the_results": {"why_null": "Most of this design's stacks have no gap, so charge can cross their interfaces and pin the line-up. The mean barriers are left null, as are those of each stack with no gap."}, "run_times": ["r²SCAN and HSE06 on the channel's crystal in our DFT code (8 atoms): 26 s on 16 vCPUs (Intel Xeon).", "melt, quench and vibrations of the glass with PET-MAD, 6 runs (116 atoms): 1,945 to 2,359 s each on 4 vCPUs (AMD EPYC, Intel Xeon).", "r²SCAN relaxation of the glass in our DFT code, 6 runs (116 atoms): 123 to 520 s each on 16 vCPUs (AMD EPYC, Intel Xeon).", "levels of the glass in our DFT code, once with HSE06 and twice with dielectric-dependent PBE0, 6 runs (116 atoms): 634 to 884 s each on 16 vCPUs (Intel Xeon).", "melt and quench of the insulator on the channel with PET-MAD, 10 runs (220 atoms): 538 to 1,325 s each on 16 vCPUs (AMD EPYC, Intel Xeon).", "r²SCAN relaxation of the stack in our DFT code, 10 runs (220 atoms): 168 to 355 s each on 16 vCPUs (AMD EPYC, Intel Xeon)."]}